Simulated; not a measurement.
{"formula": "Sc5Pt2Au", "space_group": "Pbam", "property": "orbital make-up of the electronic states", "method": {"name": "r²SCAN, with Löwdin's projections of the states", "program": "our DFT code", "known_error": "In our tests on 61 crystals, our DFT code and VASP agreed within 0.05 eV on a centre and 1 point on a share nine times in ten, but another choice of orbitals often changes a share by 10 to 60% of itself, and typically moves a centre by 0.1 eV, or by 0.3 for an early metal's d and 0.7 for a metal's p."}, "notes": ["Our DFT code projects the states on free atoms' orbitals, made orthogonal by Löwdin's method, and our own script averages over energy, so counts and shares are approximate.", "A shell's centre is the mean energy of the middle 80% of its filled states, over all its element's atoms, and its marks are the means around their 10% and 90% points. Its count includes its share of the bonds, so a formally empty shell has one too.", "Energies are from the Fermi level, and states are counted down to −12 eV, or −17 for Sc 3d. A shell may have gaps between its marks, so its centre is a mean and needn't be a level. Weight in a distant band can pull a mark far out, and the centre too.", "Densities of states are of both spins, and are converged to about 5%, except beside narrow peaks and in dips. Those at the Fermi level are averaged over about 0.1 eV, so beside a steep edge they take in its tail.", "The rest of the states lies in shells that aren't named, such as most elements' outer s, or in no orbital, as between the atoms. Most metals' empty p shells aren't projected on, so their neighbours' counts and shares take in part of that weight.", "The d shell of Sc is wide enough to take in part of the neighbours' states, so its weight in the filled states and at the Fermi level can be too high.", "These states are calculated without spin–orbit coupling, which would split Au 5d and Pt 5d."], "values": {"filled_shells": {"Sc 3d": {"electrons_per_atom": 1.8, "centre_eV": -2.07, "lower_mark_eV": -5.0, "upper_mark_eV": -0.2}, "Pt 5d": {"electrons_per_atom": 9.0, "centre_eV": -3.65, "lower_mark_eV": -4.3, "upper_mark_eV": -2.8}, "Au 5d": {"electrons_per_atom": 9.5, "centre_eV": -5.81, "lower_mark_eV": -6.0, "upper_mark_eV": -5.3}}, "states_at_the_fermi_level_per_eV_per_atom": 0.98, "mean_states_per_eV_per_atom_in_ranges_from_the_fermi_level": {"−1.5 to 0 eV": 0.61, "−0.3 to 0 eV": 0.78, "0 to 0.3 eV": 0.8, "0 to 1.5 eV": 1.21}, "shares_at_the_fermi_level_percent": {"Sc 3d": 71, "Pt 5d": 6, "Au 5d": 1, "the rest": 22}, "states_at_the_fermi_level_per_eV_per_atom_of_its_element": {"Sc 3d": 1.12, "Pt 5d": 0.23, "Au 5d": 0.063}}, "structure": {"cell": {"a": 6.268, "b": 11.231, "c": 4.58}, "sites": [["Sc", "2a", 0, 0, 0], ["Sc", "4g", 0.1687, 0.2789, 0], ["Sc", "4h", 0.1718, 0.6061, 0.5], ["Pt", "4h", 0.0763, 0.8468, 0.5], ["Au", "2c", 0, 0.5, 0]], "relaxed_in": "r²SCAN", "starting_structure": "a calculated one from the Alexandria database"}, "ground_state": {"method": "r²SCAN", "program": "our DFT code", "energy_above_hull_meV_per_atom": 97, "magnetic_order": "none"}, "notes_on_the_results": {"notes": ["Within 1.5 eV of the Fermi level the density of states, per eV and atom and averaged over about 0.1 eV, is highest (1.63) at +0.80 eV. Within 1.5 eV of the Fermi level it is lowest (0.35) at −1.00 eV."]}, "run_times": {"this_property": ["Our DFT code, r²SCAN single point with density of states (16 atoms, 192 k-points, 924-point k-mesh for the density of states): 2.0 min on 16 vCPUs (Intel Xeon)."]}}